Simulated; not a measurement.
{"formula": "Ca2Zn4GaSi3", "space_group": "P-4m2", "property": "relaxed structure and formation energy", "method": {"name": "r²SCAN", "program": "dft", "known_error": "On alloys and other crystals with few anions or none in our tests, it missed measured formation enthalpies by 0.05 eV per atom and volumes by 1.5% on average. Its competing phases and elements may have used any of our builds. Put on one zero, their energies agreed within 0.13 meV per atom in nine of ten, but about one magnetic run in fifty ended in another state."}, "notes": ["A learned potential took the relaxation's first steps, and DFT finished it. No distortion of lower symmetry was looked for, except any that an order of spins or orbitals brings, so the crystal may be unstable against one.", "The hull is built from a list of measured and predicted phases of these elements, in the same method. Most of those were relaxed by a learned potential and then loosely by DFT, which in a few left the potential's cell as it was.", "The states at the Fermi level are averaged over about 0.1 eV.", "A label such as Zn1 counts that element's sites, in the structure's order.", "Our list of phases has no other structure of this formula, so none was compared."], "values": {"formation_energy_eV_per_atom": -0.35, "energy_above_hull_meV_per_atom": 17, "cohesive_energy_eV_per_atom": 3.04, "band_gap_eV": 0.0, "states_at_fermi_level_per_eV_per_atom": 0.18, "unenhanced_sommerfeld_coefficient_mJ_per_K2_per_mol_of_atoms": 0.42, "density_g_per_cm3": 4.57, "volume_Å3_per_atom": 18.01, "magnetic_order": "none", "dimensions_of_bonding": 3, "is_polar": false, "nearest_neighbours_Å": {"Zn–Si": 2.38, "Zn–Ga": 2.53, "Ca–Si": 3.14}, "neighbours": {"Ca": "6 Si (4 at 3.14 and 2 at 3.39 Å), 8 Zn (4 at 3.16 and 4 at 3.33 Å) and 2 Ga at 3.39 Å [1 more Si at 4.05 Å]", "Zn1 and Zn2": "4 Si at 2.51 Å, 4 Zn at 2.91 Å and 4 Ca at 3.33 Å", "Zn3": "3 Si (1 at 2.38 and 2 at 2.53 Å), 2 Ga at 2.53 Å and 4 Ca at 3.16 Å", "Ga": "4 Zn at 2.53 Å, 4 Si at 2.91 Å and 4 Ca at 3.39 Å [distorted cuboctahedron]", "Si1": "4 Zn at 2.53 Å, 4 Ga at 2.91 Å and 4 Ca at 3.39 Å [distorted cuboctahedron]", "Si2": "5 Zn (1 at 2.38 and 4 at 2.51 Å) and 4 Ca at 3.14 Å"}, "lowest_mixture_of_other_formulas": [{"formula": "Ca2Zn5Si3", "space_group": "P4mm", "share_of_atoms": 0.697, "formation_energy_eV_per_atom": -0.361, "structure_is_by_analogy": true}, {"formula": "CaZnGa3", "space_group": "I-4m2", "share_of_atoms": 0.167, "formation_energy_eV_per_atom": -0.438, "structure_is_from": "Alexandria"}, {"formula": "Ca3Zn2Si4", "space_group": "P-62m", "share_of_atoms": 0.082, "formation_energy_eV_per_atom": -0.519, "structure_is_from": "our own calculations"}, {"formula": "Si", "share_of_atoms": 0.054}], "energy_above_that_mixture_meV_per_atom": 17}, "structure": {"cell": {"a": 4.121, "c": 10.601}, "sites": [["Ca", "2g", 0, 0.5, 0.2463], ["Zn", "1a", 0, 0, 0], ["Zn", "1b", 0.5, 0.5, 0], ["Zn", "2g", 0, 0.5, 0.6393], ["Ga", "1c", 0.5, 0.5, 0.5], ["Si", "1d", 0, 0, 0.5], ["Si", "2g", 0, 0.5, 0.8642]], "relaxed_in": "r²SCAN", "before_relaxation": {"source": "a calculated one from the Alexandria database", "space_group": "P-4m2", "cell": {"a": 4.167, "c": 10.658}, "sites": [["Ca", "2g", 0, 0.5, 0.247], ["Zn", "1a", 0, 0, 0], ["Zn", "1b", 0.5, 0.5, 0], ["Zn", "2g", 0, 0.5, 0.6389], ["Ga", "1c", 0.5, 0.5, 0.5], ["Si", "1d", 0, 0, 0.5], ["Si", "2g", 0, 0.5, 0.8642]]}}, "notes_on_the_results": {"notes": ["The formation energy is relative to fcc Ca, hcp Zn, α-Ga and diamond Si.", "No lower state came from starting with parallel spins."]}, "run_times": {"relaxation_and_ground_state": ["The learned potential PET-MAD, first guess at the structure, which DFT may not use (10 atoms): 10 s on 4 vCPUs (Intel Xeon).", "r²SCAN single point, 5 runs (10 atoms): from 11 s (196 k-points, light settings) to 17 s (486 k-points) on 4 vCPUs, summing to 76 s.", "r²SCAN relaxation (10 atoms, 200 k-points, 5 steps): 19 s on 4 vCPUs (Intel Xeon).", "r²SCAN single point with band energies (10 atoms, 256 k-points, bands at 126 k-points): 11 s on 16 vCPUs (AMD EPYC).", "Together these used 9.9 vCPU-minutes."]}}